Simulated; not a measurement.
{"formula": "Ag2Al2Te3Se", "space_group": "C2", "property": "point defect", "of": {"defect": "Ag vacancy"}, "method": {"name": "DD-RSH-CAM supercell at one k-point, with the atoms held where r²SCAN+rVV10 left them after a search in PBEsol, and corrected for its size", "program": "VASP 6.6.1, with our DFT code for the band gap and the permittivities, and pydefect 0.10.1 for the correction", "known_error": "This sort of defect wasn't checked systematically, but donors' levels deeper than 0.1 eV were 0.4 eV from measured ones on average, and anion vacancies' 0.2 eV."}, "notes": ["Charges from +1 to −1 were calculated, in a supercell of 48 atoms whose images lie 11.6 Å apart. There, at one mean-value k-point, away from Γ, VASP relaxed six defect structures with PBEsol, and then, with r²SCAN+rVV10, the best at each charge that the defect held. A relaxation stops, often at its first step in the second functional, once it is predicted to gain under 4 meV more in the first or 8 meV in the second, and that gain is counted. One that runs out of steps may have up to 50 meV left. The size correction (after Kumagai and Oba) uses a static permittivity of 9.1 to 9.4 by axis.", "A shallow level's depth isn't the hybrid's own, since the model takes its mass and permittivity from the study in r²SCAN.", "The remaining notes are on the crystal's structure and ground state.", "r²SCAN+rVV10 puts Cu's and Ag's filled d levels too high, so such a compound's gap is typically 0.6 to 1.1 eV too narrow, and can close.", "With spin–orbit coupling a gap in r²SCAN+rVV10 is usually too narrow, so it needn't be nearer the real one than the gap without."], "caution": "Some of these results are doubtful; see the notes after them.", "structure": {"cell": {"a": 13.175, "b": 6.289, "c": 6.218, "beta": 117.11}, "sites": [["Ag", "4c", 0.1188, 0, 0.8582], ["Al", "4c", 0.1205, 0.4774, 0.3822], ["Te", "2a", 0, 0.7102, 0], ["Te", "4c", 0.25, 0.7346, 0.7307], ["Se", "2b", 0, 0.27, 0.5]], "relaxed_in": "r²SCAN+rVV10", "starting_structure": "a calculated one from the Open Quantum Materials Database"}, "values": {"host_band_gap_eV": 2.47, "stable_charges": [0, -1], "transition_levels": [{"charges": "0/-1", "above_valence_band_eV": 0.06, "below_conduction_band_eV": 2.41, "kind": "shallow acceptor"}]}, "ground_state": {"method": "r²SCAN+rVV10", "program": "our DFT code", "energy_above_hull_meV_per_atom": 15, "magnetic_order": "none"}, "notes_on_the_results": {"notes": ["VASP then ran DD-RSH-CAM on two of the defect's structures and on the perfect cell, with the atoms held. Those are the states that were stable in r²SCAN or might become so, and the hybrid hasn't tested any other charge. The valence-band top is the perfect cell's highest level, moved by r²SCAN's step from its k-point to the true top, and the gap of 2.5 eV is DD-RSH-CAM's by our DFT code. These values leave out spin–orbit coupling, which narrows the ground state's gap by 0.13 eV. DD-RSH-CAM's share of exact exchange falls from 100% at short range to 14% at long range, which is the inverse of the crystal's electronic permittivity, and is half way between at 0.4 Å.", "As the Fermi level rises through the gap, the defect's charge goes from 0 to −1. (0/−1) is shallow: no deeper state of its hole was found, and a hydrogen-like model with a calculated band mass of 0.41 free-electron masses binds it by roughly 0.064 eV. No positive state was found to be stable in the gap.", "Counting from the valence-band top, the study from r²SCAN+rVV10's energies, in HSE06's gap of 2.1 eV, has (0/−1) shallow, about 0.064 eV from the valence-band top by a hydrogen-like model.", "At a charge of −1, its nearest Se (at first 2.67 Å away) moves about 0.1 Å inwards, and its 3 nearest Te (at first 2.77 to 2.79 Å away) move about 0.2 Å inwards.", "In DD-RSH-CAM some of the charge is in a band at a charge of 0, so that state is left out.", "These further numbers aren't settled. A state at a charge of 0 isn't counted, since some of the charge is in a band. If it is counted, then by DD-RSH-CAM's own states, at 0 and −1, (0/−1) lies 0.18 eV above the valence-band top. The energy of so spread a hole depends on the cell. At its one k-point, the perfect crystal's highest filled level lies 0.19 eV below the valence-band top, and the hole gains up to 0.22 eV by exchange with itself."]}, "run_times": {"this_property": ["Our DFT code, r²SCAN DFPT permittivity and Born charges with their ground state (8 atoms, 72 k-points, 6×6×6 k-mesh for the density and further k-points of its own for the field's response): 59 s on 16 vCPUs (AMD EPYC).", "Our DFT code, RPA@r²SCAN dielectric matrix at one q-point with its ground state (8 atoms, 4 k-points, 957 empty bands, 150 eV screening cutoff): 23 s on 16 vCPUs (AMD EPYC).", "Our DFT code, DD-RSH-CAM single point (8 atoms, 50 k-points): 1.7 min on 16 vCPUs (AMD EPYC).", "Our DFT code, DD-RSH-CAM's screened stand-in single point with band energies (8 atoms, 50 k-points, bands at 3 k-points): 2.2 min on 16 vCPUs (AMD EPYC).", "Our DFT code, r²SCAN single point, 2 runs (8 atoms): 12 s (48 k-points) and 15 s (180 k-points) on 4 vCPUs (AMD EPYC).", "Our DFT code, r²SCAN single point with band energies, 3 runs (8 atoms): from 7 s (48 k-points, bands at 5 k-points) to 23 s (75 k-points, bands at 4 k-points) on 4 vCPUs, summing to 46 s.", "Our DFT code, HSE06 single point with band energies (8 atoms, 50 k-points, bands at 3 k-points): 1.7 min on 16 vCPUs (AMD EPYC).", "Our DFT code, r²SCAN DFPT Γ-point phonons, permittivity and Born charges with their ground state (8 atoms, 72 k-points, 6×6×6 k-mesh for the density and further k-points of its own for the field's response): 6 s on one H100 GPU.", "pydefect, finite-size charge corrections, 6 runs: 2 to 3 s each on 4 vCPUs (AMD EPYC), summing to 13 s.", "Its runs, timed or not, include those on the perfect crystal, and the semilocal search for the defect's structures."]}}